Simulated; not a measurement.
{"formula": "Na2YNpSe4", "space_group": "P2/m", "property": "Mössbauer parameters", "of": {"nucleus": "237Np"}, "method": {"name": "r²SCAN+rVV10", "program": "dft", "known_error": "In our tests its isomer shifts missed 6 measured ones by 6 mm/s on average, of a range of 92."}, "notes": ["The parameters are for atoms at rest. They are calculated with harder PAW data than usual. Velocities are for the γ ray of 59.54 keV. The coupling is eQVzz, for the ground level's tabulated quadrupole moment Q of +3886 mb (Stone, IAEA, INDC(NDS)-0833, 2021).", "The isomer shift is against NpAl₂, from the density at the nucleus by a straight line that is fitted to the measured shifts of 6 sites. So few sites, of which only one is in a metal, make the known error itself unsure. The one of Np(VI) was missed by 16 mm/s when it was left out of the fit. We haven't compared this nucleus's calculated couplings with measured ones.", "Spin–orbit coupling is left out, which can move the gradients at and beside Np. In our tests it moved some heavy elements' by next to nothing, and Bi's in Bi₂Se₃ by over half.", "The gradients are those of the magnetic state, whose order, uneven filling of the orbitals or slight distortion can give a site a gradient or an asymmetry that the structure's symmetry forbids.", "The remaining notes are on the crystal's structure and ground state.", "A partly filled 5f shell has several states in r²SCAN, and a calculation can end in one that is up to 0.1 eV per atom above the lowest, with another gap and another ranking of the magnetic orders.", "The ground state's moments on neptunium are the spins alone, without the orbital moments that spin–orbit coupling brings. The real moments on neptunium, and their order, may be quite different, or they may vanish.", "r²SCAN puts the filled 5f levels of neptunium too high and the empty ones too low, so the real gap may be much wider than r²SCAN's.", "With spin–orbit coupling a gap in r²SCAN+rVV10 is usually too narrow, so it needn't be nearer the real one than the gap without.", "r²SCAN+rVV10 can choose the wrong magnetic order, or give one to a crystal that really has none."], "structure": {"cell": {"a": 7.244, "b": 4.177, "c": 7.26, "beta": 109.43}, "sites": [["Na", "1a", 0, 0, 0], ["Na", "1e", 0.5, 0.5, 0], ["Y", "1f", 0, 0.5, 0.5], ["Np", "1g", 0.5, 0, 0.5], ["Se", "2m", 0.2391, 0, 0.7345], ["Se", "2n", 0.248, 0.5, 0.2632]], "relaxed_in": "r²SCAN+rVV10", "starting_structure": "a calculated one from the Alexandria database"}, "values": {"sites": {"Np": {"isomer_shift_mm_per_s": 23, "quadrupole_coupling_mm_per_s": null}}}, "ground_state": {"method": "r²SCAN+rVV10", "program": "dft", "energy_above_hull_meV_per_atom": 3, "magnetic_order": "antiferromagnetic", "kind_of_order_is_decided_in_this_method": false}, "notes_on_the_results": {"notes": ["At Np the calculation gives a quadrupole coupling eQVzz of +14.05 mm/s, from Vzz = +7.18 at 59° to its shortest bond (to Se) and η = 0.09, with Vzz in 10²¹ V/m².", "No quadrupole coupling is given as a value, since the f shell may be partly filled, and this calculation can't be relied on for which of its orbitals are filled.", "No hyperfine field is given, since at Np it usually comes mostly from the 5f electrons' orbital moment, which needs spin–orbit coupling."]}, "run_times": {"this_property": ["r²SCAN+rVV10 single point with electric field gradients (16 atoms, 112 k-points, spin-polarised, 800 eV cutoff): 15 min on 32 vCPUs (Intel Xeon)."]}}